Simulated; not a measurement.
{"formula": "AgMn2InSe4", "space_group": "I-42m", "property": "refractive index and optical absorption", "method": {"name": "r²SCAN+rVV10 by independent particles, moved to HSE06's gap, without excitons, local fields, phonons or spin–orbit coupling", "program": "dft", "known_error": "We have no test on magnets, and in our tests on 54 other crystals with direct gaps over 1.2 eV, it missed the refractive index measured below the gap by 3% on average."}, "notes": ["In a magnet one shift for all transitions is crude, and those within an ion's own shell, which colour many such crystals, are missing.", "Spin–orbit coupling, which is left out, may change the gap and this spectrum.", "The onsets share the error of HSE06's gap. In our tests on eight chalcogenides of divalent manganese, HSE06 missed the measured gap by 0.3 eV on average, and was about 1 eV too narrow in the one oxide.", "The remaining notes are on the crystal's structure and ground state.", "Without a U, the gap in r²SCAN+rVV10 of a compound with moments on an open d shell can be several times too narrow.", "r²SCAN+rVV10 can choose the wrong magnetic order, or give one to a crystal that really has none."], "values": {"refractive_index_at_long_wavelengths": 2.53, "electronic_permittivity": 6.42, "refractive_index_at_589_nm": 2.84, "refractive_index_at_589_nm_by_polarisation": {"across c": 2.83, "along c": 2.86}, "birefringence_at_long_wavelengths": 0.012, "birefringence_at_589_nm": 0.032, "abbe_number": null, "onset_of_direct_absorption_at_1_per_μm_eV": 2.24, "onset_above_band_gap_eV": 0.07, "onset_of_direct_absorption_at_10_per_μm_eV": 2.98, "direct_absorption_at_589_nm_per_μm": 0, "efficiency_of_an_ideal_solar_cell_0.5_μm_thick_by_direct_absorption_percent": 17.5}, "structure": {"cell": {"a": 5.967, "c": 11.672}, "sites": [["Ag", "2a", 0, 0, 0], ["Mn", "4d", 0, 0.5, 0.25], ["In", "2b", 0, 0, 0.5], ["Se", "8i", 0.2469, 0.2469, 0.368]], "relaxed_in": "r²SCAN+rVV10", "starting_structure": "a guess, made by putting other elements into another crystal's structure, and relaxing or resizing it with learned potentials"}, "ground_state": {"method": "r²SCAN+rVV10", "program": "dft", "energy_above_hull_meV_per_atom": 13, "magnetic_order": "antiferromagnetic"}, "notes_on_the_results": {"notes": ["Every transition is moved up by 0.65 eV, which makes the least direct gap 2.16 eV, as in HSE06. That is also its band gap.", "The transition across r²SCAN+rVV10's least direct gap, at Γ, is allowed: its Kane energy 2|p|²/m is 1.64 eV, as a mean over polarisations (0.00 across c and 4.9 along c). Another strong transition lies only 0.10 eV higher, and isn't counted.", "Some polarisation reaches 1 per μm at 2.18 eV, and at 2.28 eV all of them do, a spread of 0.10 eV. By axis, it is first reached at 2.28 eV across c and 2.18 eV along c.", "Up to 9 eV, the mean ε₂, smoothed, has peaks of 4.8 at 3.3 eV, 8.6 at 3.9 eV and 7.0 at 8.0 eV.", "The mean index rises by 0.2463 from 656 to 486 nm, for an Abbe number of 7.5, which doesn't count, since the crystal absorbs at or near those wavelengths.", "Sunlight (AM1.5G) offers 11.2 mA/cm² above the band gap of 2.16 eV, of which a film 500 nm thick on a mirror, with no reflection at its front, absorbs 10.2. With only the radiative loss of a perfect absorber with that gap, a film's efficiency would be 17.5%."]}, "run_times": {"this_property": ["HSE06 single point with band energies (8 atoms, 32 k-points, bands at 2 k-points, spin-polarised): 45 s on 16 vCPUs (AMD EPYC).", "r²SCAN+rVV10 single point with independent-particle optics (8 atoms, 200 k-points, 49 empty bands, spin-polarised): 26 min on 4 vCPUs (AMD EPYC).", "r²SCAN+rVV10 single point with independent-particle optics (8 atoms, 200 k-points, 1 k-point for the optics, 25 empty bands, spin-polarised): 43 s on 16 vCPUs (AMD EPYC).", "Together these used 2.1 vCPU-hours."]}}